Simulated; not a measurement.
{"formula": "Ba3Bi2Sb4", "space_group": "C2/m", "property": "relaxed structure and formation energy", "method": {"name": "r²SCAN+rVV10", "program": "dft"}, "notes": ["The values with spin–orbit coupling rest on a further run, with no atom moved. All the others leave it out.", "The hull is built from a list of measured and predicted phases of these elements, in the same method. Most of those were relaxed by a learned potential and then loosely by DFT, which in a few left the potential's cell as it was.", "Without spin–orbit coupling, which lowers free atoms of Tl, Pb, Bi and Po, the cohesive energy is too high.", "The states at the Fermi level are averaged over about 0.1 eV.", "A label such as Ba1 counts that element's sites, in the structure's order.", "The formation energy is relative to bcc Ba, rhombohedral Bi and rhombohedral Sb.", "Our list of phases has no other structure of this formula, so none was compared."], "values": {"formation_energy_eV_per_atom": -0.784, "energy_above_hull_meV_per_atom": 93, "cohesive_energy_eV_per_atom": 3.33, "band_gap_eV": 0.0, "states_at_fermi_level_per_eV_per_atom": 0.18, "unenhanced_sommerfeld_coefficient_mJ_per_K2_per_mol_of_atoms": 0.43, "density_g_per_cm3": 6.54, "volume_Å3_per_atom": 37.17, "magnetic_order": "none", "formation_energy_with_spin_orbit_eV_per_atom": -0.791, "band_gap_with_spin_orbit_eV": 0.0, "states_at_fermi_level_with_spin_orbit_per_eV_per_atom": 0.18, "dimensions_of_bonding": 3, "is_polar": false, "nearest_neighbours_Å": {"Sb–Sb": 2.93, "Bi–Sb": 3.05, "Ba–Sb": 3.59}, "neighbours": {"Ba1": "8 Sb (4 at 3.71, 2 at 3.73 and 2 at 3.99 Å) and 4 Bi at 3.94 Å", "Ba2": "8 Sb at 3.59 to 4.13 Å and 4 Bi (2 at 3.71, 1 at 3.77 and 1 at 4.01 Å)", "Bi": "3 Sb (1 at 3.05 and 2 at 3.07 Å) and 6 Ba at 3.71 to 4.01 Å", "Sb1": "1 Sb at 2.93 Å, 2 Bi at 3.07 Å and 6 Ba at 3.63 to 4.13 Å", "Sb2": "2 Sb at 2.95 Å, 1 Bi at 3.05 Å and 6 Ba at 3.59 to 4.00 Å"}, "lowest_mixture_of_other_formulas": [{"formula": "BaBiSb", "space_group": "P2_1/m", "share_of_atoms": 0.667, "formation_energy_eV_per_atom": -0.864, "structure_is_by_analogy": true}, {"formula": "BaSb2", "space_group": "P2_1/m", "share_of_atoms": 0.333, "formation_energy_eV_per_atom": -0.903, "structure_is_from": "the Materials Project"}], "energy_above_that_mixture_meV_per_atom": 93}, "structure": {"cell": {"a": 13.274, "b": 5.131, "c": 10.178, "beta": 105.18}, "sites": [["Ba", "2a", 0, 0, 0], ["Ba", "4i", 0.3371, 0, 0.3311], ["Bi", "4i", 0.3707, 0, 0.7109], ["Sb", "4i", 0.0372, 0, 0.3764], ["Sb", "4i", 0.2929, 0, 0.9673]], "relaxed_in": "r²SCAN+rVV10", "before_relaxation": {"source": "a calculated one from the Alexandria database", "space_group": "C2/m", "cell": {"a": 13.664, "b": 5.114, "c": 10.319, "beta": 106.1}, "sites": [["Ba", "2a", 0, 0, 0], ["Ba", "4i", 0.3386, 0, 0.3291], ["Bi", "4i", 0.3693, 0, 0.7094], ["Sb", "4i", 0.0365, 0, 0.3769], ["Sb", "4i", 0.2945, 0, 0.9652]]}}, "notes_on_the_results": {"notes": ["DFT reaches this structure both by itself and after a learned potential has taken the relaxation's first steps. No distortion of lower symmetry was looked for, except any that an order of spins or orbitals brings, so the crystal may be unstable against one.", "No moments survive from a start with parallel spins.", "Its electrons could fill whole bands, but these overlap the next by at least 1.05 eV."], "on_the_method": {"known_error": "On compounds with a large volume per atom in our tests, it missed measured formation enthalpies by 0.06 eV per atom and volumes by 1.7% on average. Its competing phases and elements may have used any of our builds. Put on one zero, their energies agreed within 0.13 meV per atom in nine of ten, but about one magnetic run in fifty ended in another state."}}, "run_times": {"relaxation_and_ground_state": ["The learned potential PET-MAD, first guess at the structure, which DFT may not use (9 atoms): 11 s on 4 vCPUs (Intel Xeon).", "r²SCAN+rVV10 single point, 3 runs (9 atoms): from 9 s (98 k-points, light settings) to 15 s (30 k-points, spin-polarised) on 4 vCPUs (AMD EPYC), summing to 37 s.", "r²SCAN+rVV10 single point (9 atoms, 98 k-points, spin-polarised, light settings): 9 s on 16 vCPUs (AMD EPYC).", "r²SCAN+rVV10 relaxation, 3 runs (9 atoms): from 12 s (48 k-points, 5 steps) to 33 s (120 k-points, 12 steps) on 16 vCPUs, summing to 58 s.", "r²SCAN+rVV10 single point with band energies (9 atoms, 162 k-points, bands at 236 k-points): 18 s on 16 vCPUs (AMD EPYC).", "r²SCAN+rVV10 single point with density of states (9 atoms, 60 k-points, 480-point k-mesh for the density of states): 13 s on 16 vCPUs (AMD EPYC).", "r²SCAN+rVV10+SOC single point with density of states (9 atoms, 60 k-points, 480-point k-mesh for the density of states): 46 s on 16 vCPUs (Intel Xeon).", "Together these used 42 vCPU-minutes."]}}